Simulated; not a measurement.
{"fragment": "CH4", "formula": "CH4", "face": "Al₃Ta(110)", "about": "Part of a network of reactions for the thermal atomic layer deposition of Al3Ta on itself. The slab was cut from the crystal at rev-vdW-DF2's lattice (a = 3.846, c = 8.550 Å), and is 8.1 Å thick, with its lowest 57% of atoms held and Al outermost. In rev-vdW-DF2 it had the lowest surface energy of 23 endings of 9 low-index faces that aren't polar, each in its smallest cell, at chemical potentials midway between those of the film's equilibria with its two neighbouring solids. In rev-vdW-DF2's tests of this slab with Cl, CO and an adatom, a finer k-mesh than the energies' moved an energy of adsorption by up to 0.01 eV (0.7%), a wider cell (where the site was the same) by 0.01 eV (0.6%), and more held layers by 0.04 eV (2.3%), where the percentages are of those energies' mean size.", "method": "Plane-wave PAW DFT. rev-vdW-DF2 made the structures and vibrations, from starts that learned potentials proposed, and r²SCAN+rVV10, optB88-vdW and RPBE are single points on those structures. optB88-vdW is close kin to rev-vdW-DF2, so their agreement shows little, and RPBE has no dispersion, so it binds large fragments too weakly. A star marks what is adsorbed. Each fragment is alone in its cell on a clean face, where a film that grows is crowded and rough. Energies are electronic, with no zero-point energy unless they say so. The slab is Al66Ta18, with its lowest 48 atoms held, in a cell of 1.40 nm² by 25 Å, with a dipole correction. Its k-mesh is 2×2 shifted for structures and 3×3 for energies, which are extrapolated from a Gaussian smearing of 0.2 eV. Each energy had a search for lower electronic states. rev-vdW-DF2's also tested for a magnet, and the other methods have spin only where it found one. Free molecules and solids were relaxed in rev-vdW-DF2 too, in cells and meshes of their own, and each method has one cutoff for them and the slab. Atoms count as bonded within 1.22 times the sum of their covalent radii plus 0.1 Å, and hollows of different stacking aren't told apart. Wavenumbers are with the slab held still, so by the reduced mass the stretch of a bond to one of its atoms is too low, by up to about half where that atom is much the lighter.", "search": "The learned potential PET-MAD relaxed 32 starts, which were made by docking it at random sites. It then tried 16 changes to the lowest. Another learned potential relaxed 96 more starts. DFT relaxed 5 of the proposed structures.", "known_errors": ["Against 9 binding energies of H, O and small molecules on Ru, Rh and Ir, derived from measurements, the mean absolute error was 0.33 eV (29% of the mean size) in rev-vdW-DF2, 0.49 (43%) in r²SCAN+rVV10, 0.33 (29%) in optB88-vdW and 0.29 (25%) in RPBE. In rev-vdW-DF2, all of them were too strong. RPBE's error is mostly that of NH₃ and two alkanes, which it binds too weakly or not at all. In rev-vdW-DF2, 7 differences between them of over 0.2 eV (0.61 on average) were 25% off, and 100% had the right sign. So rev-vdW-DF2 missed our pass mark (0.2 eV and 25%, with differences under 50% off and 85% right in sign). Trends between faces are barely tested. No measured case had a halogen, a precursor or a large ligand, or was on Mo or a compound.", "A random 75 early fragments were searched again, about three times as hard and from another seed. In rev-vdW-DF2 that found a state over 0.1 eV lower (3% of a mean formation energy) in 6 of them, by at most 0.8 eV. The larger ones among them had had about 50 to 65 starts on PET-MAD, where later ones have 112."], "adsorption_energy_eV": {"reaction": "CH4(g) → CH4*", "rev-vdW-DF2": -0.13, "r²SCAN+rVV10": -0.14, "optB88-vdW": -0.17, "RPBE": 0.05, "range": "0.22 eV, 180% of their mean size (0.04 eV without RPBE)", "signs": "differ, but only by RPBE's"}, "desorption": {"about": "Whole, by detailed balance with an ideal gas, assuming that every collision sticks with no barrier, on 15 sites a nm². It may react sooner. The adsorbate's atoms vibrate harmonically on a rigid slab, with imaginary modes and those under 50 cm⁻¹ raised to that, which understates the entropy of what is loosely bound.", "°C": [200, 300, 400], "rev-vdW-DF2_zero_point_change_on_adsorbing_eV": 0.02, "free_energy_of_adsorption_at_10_Pa_eV": {"rev-vdW-DF2": [0.67, 0.82, 0.96], "r²SCAN+rVV10": [0.66, 0.82, 0.96], "optB88-vdW": [0.63, 0.78, 0.93]}, "log10_rate_constant_per_s": {"rev-vdW-DF2": [11.4, 11.4, 11.4], "r²SCAN+rVV10": [11.4, 11.4, 11.4], "optB88-vdW": [11.1, 11.2, 11.2], "range": [0.3, 0.2, 0.2]}, "unbound_at_this_structure_or_too_weakly_bound_for_a_rate_in": ["RPBE"]}, "in_rev-vdW-DF2": {"bonded": "no bond to the slab", "bonds_to_the_slab_Å": "none, and the nearest contact is 3.47 Å", "own_bonds_Å": {"C1–H2": 1.1, "C1–H3": 1.1, "C1–H4": 1.1, "C1–H5": 1.1}, "bader_charge_e": -0.04, "bader_charges_e": {"C1": -0.01, "H2": 0.0, "H3": -0.0, "H4": -0.01, "H5": -0.01}, "work_function_eV": {"clean": 4.01, "with_it": 3.99}, "largest_move_of_a_slab_atom_Å": 0.0, "wavenumbers_cm-1": "6 22 59 71 80 96 1286 1287 1288 1502 1506 2938 3037 3045 3053", "structure_Å": "C1 0.00 0.00 3.34; H2 0.00 -0.87 4.01; H3 0.00 0.92 3.94; H4 -0.90 -0.02 2.71; H5 0.89 -0.03 2.71"}, "run_times": ["a search for a fragment's poses with the learned potential PET-MAD (89 atoms): 128 s on 16 vCPUs (AMD EPYC).", "relaxations with a learned potential, and not DFT (89 atoms): 13 s on one shared H100.", "rev-vdW-DF2 relaxation of a slab, 6 runs (84 to 89 atoms): 35 to 223 s each on 16 vCPUs (AMD EPYC).", "rev-vdW-DF2 single point on a slab, with a search for lower electronic states, 3 runs (84 to 89 atoms): 18 to 246 s each on 16 vCPUs (AMD EPYC).", "r²SCAN+rVV10 single point on a slab, with a search for lower electronic states, 2 runs (84 to 89 atoms): 126 to 242 s each on 16 vCPUs (AMD EPYC, Intel Xeon).", "optB88-vdW single point on a slab, with a search for lower electronic states, 2 runs (84 to 89 atoms): 29 to 47 s each on 16 vCPUs (AMD EPYC).", "RPBE single point on a slab, with a search for lower electronic states, 2 runs (84 to 89 atoms): 28 to 48 s each on 16 vCPUs (AMD EPYC).", "rev-vdW-DF2 force constants of an adsorbate by finite differences in the DFT code (89 atoms): 890 s on 16 vCPUs (Intel Xeon)."]}